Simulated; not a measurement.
{"series": "on α-cristobalite SiO₂(101) with 4.9 single silanols per nm²: first MF₄ binds at O–H and loses F as HF; and in this step H₂O replaces the grafted group's F with OH, releasing HF", "what_changes": "the central atom M", "about": "These values are gathered from the members' own records, and the series may have further members that aren't given here. A pair of members is compared in the methods that have both. The methods disagree on it if two put it in opposite orders, each by more than any stated margin, and it's otherwise too close to tell if one is within that margin. Signs are counted likewise. A percentage is null where the mean size is within the margin. Agreement between methods doesn't show that they're right.", "quantities": [{"quantity": "the barrier from the lowest earlier minimum on the surface to the saddle, in eV", "methods_and_checks": ["Plane-wave PAW DFT on slabs in VASP 6.6.1, with no zero-point terms. A learned potential proposed the structures, r²SCAN+rVV10 converged them, and any other method is a single point on those. This sort of step missed our check against measurements. Against 4 measured apparent activation energies, of silanes with silica's OH and of water with Al–CH₃, with zero-point terms added, r²SCAN+rVV10 was off by 0.27 eV on average (31% of their mean size), and too low in 2. On the same structures the error was 0.26 eV (30%) in HSE06-D3(BJ), 0.28 eV (33%) in rev-vdW-DF2, 0.48 eV (56%) in RPBE. Of 5 differences over 0.3 eV between those cases, r²SCAN+rVV10 had the right sign in 3, and was off by 0.45 eV (55%) on average. One reference was measured in supercritical CO₂, and one is our slope through two measured rates. No barrier of a metal precursor, or on a nitride, was checked. As a rough test of energies, one molecule's ligand exchanges in r²SCAN+rVV10 released this share of a whole cycle's measured heat, which includes the film's condensation: 72% for Al₂O₃. These checks, and any counts of repeated searches, are from calculations in our DFT code, another code. On our DFT code's structures for 81 cases, VASP's barriers and energies differed from that code's by a mean 0.016 eV in r²SCAN+rVV10 (1.4% of their mean size), by 0.009 eV or less in HSE06-D3(BJ) and RPBE (under 1%), and by 0.031 eV in rev-vdW-DF2 (3%). In the 38 quickest of 64 cases that were repeated whole, r²SCAN+rVV10's values differed by a median 0.013 eV (1%). But three of those searches ended with another path or site, and had values up to fourfold, or 1.5 eV, apart. RPBE has no dispersion term, so can put a state that dispersion binds, as it does a large adsorbed molecule, far too high. The methods' agreement is therefore also counted without it. A value “on a cluster” is a hybrid's on the slab, corrected to the named method on a cluster that is cut from it, and so isn't independent of that hybrid's."], "members": [{"member": "Ge", "note": "Its own record lists a doubt.", "r²SCAN+rVV10": 0.41, "CCSD(T) on a cluster": 0.53, "HSE06-D3(BJ)": 0.4, "rev-vdW-DF2": 0.38, "RPBE": 0.51, "ωB97M-V on a cluster": 0.5}, {"member": "Si", "note": "Its own record lists a doubt.", "r²SCAN+rVV10": 0.75, "CCSD(T) on a cluster": 1.11, "HSE06-D3(BJ)": 0.88, "rev-vdW-DF2": 0.74, "RPBE": 1.16, "ωB97M-V on a cluster": 0.95}, {"member": "Ti", "r²SCAN+rVV10": 0.63, "CCSD(T) on a cluster": 0.67, "HSE06-D3(BJ)": 0.61, "rev-vdW-DF2": 0.62, "RPBE": 0.57, "ωB97M-V on a cluster": 0.67}], "agreement": {"margin": 0.03, "all methods but CCSD(T) on a cluster and RPBE and ωB97M-V on a cluster": {"on_each_member's_sign": {"agree": 3, "disagree": 0}, "on_each_pair's_order": {"agree": 3, "disagree": 0}}, "all methods": {"on_each_member's_sign": {"agree": 3, "disagree": 0}, "on_each_pair's_order": {"agree": 3, "disagree": 0}}, "HSE06-D3(BJ) against r²SCAN+rVV10": {"on_each_member's_sign": {"agree": 3, "disagree": 0}, "on_each_pair's_order": {"agree": 3, "disagree": 0}, "mean_difference": 0.0333, "mean_absolute_difference_as_percent_of_the_mean_size": 8.9, "mean_absolute_difference_in_changes_between_members_as_percent_of_their_mean_size": 44.1}, "rev-vdW-DF2 against r²SCAN+rVV10": {"on_each_member's_sign": {"agree": 3, "disagree": 0}, "on_each_pair's_order": {"agree": 3, "disagree": 0}, "mean_difference": -0.0167, "mean_absolute_difference_as_percent_of_the_mean_size": 2.8, "mean_absolute_difference_in_changes_between_members_as_percent_of_their_mean_size": 5.9}, "CCSD(T) on a cluster against r²SCAN+rVV10": {"on_each_member's_sign": {"agree": 3, "disagree": 0}, "on_each_pair's_order": {"agree": 3, "disagree": 0}, "mean_difference": 0.173, "mean_absolute_difference_as_percent_of_the_mean_size": 29.1, "mean_absolute_difference_in_changes_between_members_as_percent_of_their_mean_size": 94.1}, "RPBE against r²SCAN+rVV10": {"on_each_member's_sign": {"agree": 3, "disagree": 0}, "on_each_pair's_order": {"agree": 3, "disagree": 0}, "mean_difference": 0.15, "mean_absolute_difference_as_percent_of_the_mean_size": 31.8, "mean_absolute_difference_in_changes_between_members_as_percent_of_their_mean_size": 138.2}, "ωB97M-V on a cluster against r²SCAN+rVV10": {"on_each_member's_sign": {"agree": 3, "disagree": 0}, "on_each_pair's_order": {"agree": 3, "disagree": 0}, "mean_difference": 0.11, "mean_absolute_difference_as_percent_of_the_mean_size": 18.4, "mean_absolute_difference_in_changes_between_members_as_percent_of_their_mean_size": 47.1}}}, {"quantity": "the largest rise on the whole way from the reactants to the products, any desorption included, in eV", "methods_and_checks": ["Plane-wave PAW DFT on slabs in VASP 6.6.1, with no zero-point terms. A learned potential proposed the structures, r²SCAN+rVV10 converged them, and any other method is a single point on those. This sort of step missed our check against measurements. Against 4 measured apparent activation energies, of silanes with silica's OH and of water with Al–CH₃, with zero-point terms added, r²SCAN+rVV10 was off by 0.27 eV on average (31% of their mean size), and too low in 2. On the same structures the error was 0.26 eV (30%) in HSE06-D3(BJ), 0.28 eV (33%) in rev-vdW-DF2, 0.48 eV (56%) in RPBE. Of 5 differences over 0.3 eV between those cases, r²SCAN+rVV10 had the right sign in 3, and was off by 0.45 eV (55%) on average. One reference was measured in supercritical CO₂, and one is our slope through two measured rates. No barrier of a metal precursor, or on a nitride, was checked. As a rough test of energies, one molecule's ligand exchanges in r²SCAN+rVV10 released this share of a whole cycle's measured heat, which includes the film's condensation: 72% for Al₂O₃. These checks, and any counts of repeated searches, are from calculations in our DFT code, another code. On our DFT code's structures for 81 cases, VASP's barriers and energies differed from that code's by a mean 0.016 eV in r²SCAN+rVV10 (1.4% of their mean size), by 0.009 eV or less in HSE06-D3(BJ) and RPBE (under 1%), and by 0.031 eV in rev-vdW-DF2 (3%). In the 38 quickest of 64 cases that were repeated whole, r²SCAN+rVV10's values differed by a median 0.013 eV (1%). But three of those searches ended with another path or site, and had values up to fourfold, or 1.5 eV, apart. RPBE has no dispersion term, so can put a state that dispersion binds, as it does a large adsorbed molecule, far too high. The methods' agreement is therefore also counted without it. A value “on a cluster” is a hybrid's on the slab, corrected to the named method on a cluster that is cut from it, and so isn't independent of that hybrid's."], "members": [{"member": "Ge", "note": "Its own record lists a doubt.", "r²SCAN+rVV10": 0.84, "CCSD(T) on a cluster": 0.61, "HSE06-D3(BJ)": 0.65, "rev-vdW-DF2": 0.68, "RPBE": 0.51, "ωB97M-V on a cluster": 0.68}, {"member": "Si", "note": "Its own record lists a doubt.", "r²SCAN+rVV10": 0.9, "CCSD(T) on a cluster": 1.11, "HSE06-D3(BJ)": 0.88, "rev-vdW-DF2": 0.81, "RPBE": 1.16, "ωB97M-V on a cluster": 0.95}, {"member": "Ti", "r²SCAN+rVV10": 1.33, "CCSD(T) on a cluster": 1.17, "HSE06-D3(BJ)": 1.21, "rev-vdW-DF2": 1.2, "RPBE": 0.82, "ωB97M-V on a cluster": 1.21}], "agreement": {"margin": 0.03, "all methods but CCSD(T) on a cluster and RPBE and ωB97M-V on a cluster": {"on_each_member's_sign": {"agree": 3, "disagree": 0}, "on_each_pair's_order": {"agree": 3, "disagree": 0}}, "all methods": {"on_each_member's_sign": {"agree": 3, "disagree": 0}, "on_each_pair's_order": {"agree": 2, "disagree": 1}}, "HSE06-D3(BJ) against r²SCAN+rVV10": {"on_each_member's_sign": {"agree": 3, "disagree": 0}, "on_each_pair's_order": {"agree": 3, "disagree": 0}, "mean_difference": -0.11, "mean_absolute_difference_as_percent_of_the_mean_size": 10.7, "mean_absolute_difference_in_changes_between_members_as_percent_of_their_mean_size": 34.7}, "rev-vdW-DF2 against r²SCAN+rVV10": {"on_each_member's_sign": {"agree": 3, "disagree": 0}, "on_each_pair's_order": {"agree": 3, "disagree": 0}, "mean_difference": -0.127, "mean_absolute_difference_as_percent_of_the_mean_size": 12.4, "mean_absolute_difference_in_changes_between_members_as_percent_of_their_mean_size": 14.3}, "CCSD(T) on a cluster against r²SCAN+rVV10": {"on_each_member's_sign": {"agree": 3, "disagree": 0}, "on_each_pair's_order": {"agree": 3, "disagree": 0}, "mean_difference": -0.06, "mean_absolute_difference_as_percent_of_the_mean_size": 19.5, "mean_absolute_difference_in_changes_between_members_as_percent_of_their_mean_size": 89.8}, "RPBE against r²SCAN+rVV10": {"on_each_member's_sign": {"agree": 3, "disagree": 0}, "on_each_pair's_order": {"agree": 2, "disagree": 1}, "mean_difference": -0.193, "mean_absolute_difference_as_percent_of_the_mean_size": 35.8, "mean_absolute_difference_in_changes_between_members_as_percent_of_their_mean_size": 157.1}, "ωB97M-V on a cluster against r²SCAN+rVV10": {"on_each_member's_sign": {"agree": 3, "disagree": 0}, "on_each_pair's_order": {"agree": 3, "disagree": 0}, "mean_difference": -0.0767, "mean_absolute_difference_as_percent_of_the_mean_size": 10.7, "mean_absolute_difference_in_changes_between_members_as_percent_of_their_mean_size": 42.9}}}, {"quantity": "the saddle's energy from the gas, in eV", "methods_and_checks": ["Plane-wave PAW DFT on slabs in VASP 6.6.1, with no zero-point terms. A learned potential proposed the structures, r²SCAN+rVV10 converged them, and any other method is a single point on those. This sort of step missed our check against measurements. Against 4 measured apparent activation energies, of silanes with silica's OH and of water with Al–CH₃, with zero-point terms added, r²SCAN+rVV10 was off by 0.27 eV on average (31% of their mean size), and too low in 2. On the same structures the error was 0.26 eV (30%) in HSE06-D3(BJ), 0.28 eV (33%) in rev-vdW-DF2, 0.48 eV (56%) in RPBE. Of 5 differences over 0.3 eV between those cases, r²SCAN+rVV10 had the right sign in 3, and was off by 0.45 eV (55%) on average. One reference was measured in supercritical CO₂, and one is our slope through two measured rates. No barrier of a metal precursor, or on a nitride, was checked. As a rough test of energies, one molecule's ligand exchanges in r²SCAN+rVV10 released this share of a whole cycle's measured heat, which includes the film's condensation: 72% for Al₂O₃. These checks, and any counts of repeated searches, are from calculations in our DFT code, another code. On our DFT code's structures for 81 cases, VASP's barriers and energies differed from that code's by a mean 0.016 eV in r²SCAN+rVV10 (1.4% of their mean size), by 0.009 eV or less in HSE06-D3(BJ) and RPBE (under 1%), and by 0.031 eV in rev-vdW-DF2 (3%). In the 38 quickest of 64 cases that were repeated whole, r²SCAN+rVV10's values differed by a median 0.013 eV (1%). But three of those searches ended with another path or site, and had values up to fourfold, or 1.5 eV, apart. RPBE has no dispersion term, so can put a state that dispersion binds, as it does a large adsorbed molecule, far too high. The methods' agreement is therefore also counted without it. A value “on a cluster” is a hybrid's on the slab, corrected to the named method on a cluster that is cut from it, and so isn't independent of that hybrid's."], "members": [{"member": "Ge", "note": "Its own record lists a doubt.", "r²SCAN+rVV10": -0.46, "CCSD(T) on a cluster": -0.09, "HSE06-D3(BJ)": -0.28, "rev-vdW-DF2": -0.35, "RPBE": 0.33, "ωB97M-V on a cluster": -0.22}, {"member": "Si", "note": "Its own record lists a doubt.", "r²SCAN+rVV10": 0.0, "CCSD(T) on a cluster": 0.37, "HSE06-D3(BJ)": 0.15, "rev-vdW-DF2": 0.05, "RPBE": 0.76, "ωB97M-V on a cluster": 0.22}, {"member": "Ti", "r²SCAN+rVV10": -0.22, "CCSD(T) on a cluster": -0.09, "HSE06-D3(BJ)": -0.18, "rev-vdW-DF2": -0.15, "RPBE": 0.23, "ωB97M-V on a cluster": -0.09}], "agreement": {"margin": 0.03, "all methods but CCSD(T) on a cluster and RPBE and ωB97M-V on a cluster": {"on_each_member's_sign": {"agree": 2, "disagree": 0, "too_close_to_tell": 1}, "on_each_pair's_order": {"agree": 3, "disagree": 0}}, "all methods": {"on_each_member's_sign": {"agree": 0, "disagree": 2, "too_close_to_tell": 1}, "on_each_pair's_order": {"agree": 2, "disagree": 1}}, "HSE06-D3(BJ) against r²SCAN+rVV10": {"on_each_member's_sign": {"agree": 2, "disagree": 0, "too_close_to_tell": 1}, "on_each_pair's_order": {"agree": 3, "disagree": 0}, "mean_difference": 0.123, "mean_absolute_difference_as_percent_of_the_mean_size": 54.4, "mean_absolute_difference_in_changes_between_members_as_percent_of_their_mean_size": 30.4}, "rev-vdW-DF2 against r²SCAN+rVV10": {"on_each_member's_sign": {"agree": 2, "disagree": 0, "too_close_to_tell": 1}, "on_each_pair's_order": {"agree": 3, "disagree": 0}, "mean_difference": 0.0767, "mean_absolute_difference_as_percent_of_the_mean_size": 33.8, "mean_absolute_difference_in_changes_between_members_as_percent_of_their_mean_size": 13.0}, "CCSD(T) on a cluster against r²SCAN+rVV10": {"on_each_member's_sign": {"agree": 2, "disagree": 0, "too_close_to_tell": 1}, "on_each_pair's_order": {"agree": 2, "disagree": 0, "too_close_to_tell": 1}, "mean_difference": 0.29, "mean_absolute_difference_as_percent_of_the_mean_size": 127.9, "mean_absolute_difference_in_changes_between_members_as_percent_of_their_mean_size": 52.2}, "RPBE against r²SCAN+rVV10": {"on_each_member's_sign": {"agree": 0, "disagree": 2, "too_close_to_tell": 1}, "on_each_pair's_order": {"agree": 2, "disagree": 1}, "mean_difference": 0.667, "mean_absolute_difference_as_percent_of_the_mean_size": 294.1, "mean_absolute_difference_in_changes_between_members_as_percent_of_their_mean_size": 73.9}, "ωB97M-V on a cluster against r²SCAN+rVV10": {"on_each_member's_sign": {"agree": 2, "disagree": 0, "too_close_to_tell": 1}, "on_each_pair's_order": {"agree": 3, "disagree": 0}, "mean_difference": 0.197, "mean_absolute_difference_as_percent_of_the_mean_size": 86.8, "mean_absolute_difference_in_changes_between_members_as_percent_of_their_mean_size": 23.9}}}, {"quantity": "the adsorption energy, in eV", "methods_and_checks": ["Plane-wave PAW DFT on slabs in VASP 6.6.1, with no zero-point terms. A learned potential proposed the structures, r²SCAN+rVV10 converged them, and any other method is a single point on those. This sort of step missed our check against measurements. Against 4 measured apparent activation energies, of silanes with silica's OH and of water with Al–CH₃, with zero-point terms added, r²SCAN+rVV10 was off by 0.27 eV on average (31% of their mean size), and too low in 2. On the same structures the error was 0.26 eV (30%) in HSE06-D3(BJ), 0.28 eV (33%) in rev-vdW-DF2, 0.48 eV (56%) in RPBE. Of 5 differences over 0.3 eV between those cases, r²SCAN+rVV10 had the right sign in 3, and was off by 0.45 eV (55%) on average. One reference was measured in supercritical CO₂, and one is our slope through two measured rates. No barrier of a metal precursor, or on a nitride, was checked. As a rough test of energies, one molecule's ligand exchanges in r²SCAN+rVV10 released this share of a whole cycle's measured heat, which includes the film's condensation: 72% for Al₂O₃. These checks, and any counts of repeated searches, are from calculations in our DFT code, another code. On our DFT code's structures for 81 cases, VASP's barriers and energies differed from that code's by a mean 0.016 eV in r²SCAN+rVV10 (1.4% of their mean size), by 0.009 eV or less in HSE06-D3(BJ) and RPBE (under 1%), and by 0.031 eV in rev-vdW-DF2 (3%). In the 38 quickest of 64 cases that were repeated whole, r²SCAN+rVV10's values differed by a median 0.013 eV (1%). But three of those searches ended with another path or site, and had values up to fourfold, or 1.5 eV, apart. RPBE has no dispersion term, so can put a state that dispersion binds, as it does a large adsorbed molecule, far too high. The methods' agreement is therefore also counted without it. A value “on a cluster” is a hybrid's on the slab, corrected to the named method on a cluster that is cut from it, and so isn't independent of that hybrid's."], "members": [{"member": "Ge", "note": "Its own record lists a doubt.", "r²SCAN+rVV10": -0.87, "CCSD(T) on a cluster": -0.62, "HSE06-D3(BJ)": -0.68, "rev-vdW-DF2": -0.73, "RPBE": -0.18, "ωB97M-V on a cluster": -0.72}, {"member": "Si", "note": "Its own record lists a doubt.", "r²SCAN+rVV10": -0.75, "CCSD(T) on a cluster": -0.73, "HSE06-D3(BJ)": -0.73, "rev-vdW-DF2": -0.69, "RPBE": -0.4, "ωB97M-V on a cluster": -0.74}, {"member": "Ti", "r²SCAN+rVV10": -0.86, "CCSD(T) on a cluster": -0.75, "HSE06-D3(BJ)": -0.8, "rev-vdW-DF2": -0.77, "RPBE": -0.34, "ωB97M-V on a cluster": -0.76}], "agreement": {"margin": 0.03, "all methods but CCSD(T) on a cluster and RPBE and ωB97M-V on a cluster": {"on_each_member's_sign": {"agree": 3, "disagree": 0}, "on_each_pair's_order": {"agree": 1, "disagree": 1, "too_close_to_tell": 1}}, "all methods": {"on_each_member's_sign": {"agree": 3, "disagree": 0}, "on_each_pair's_order": {"agree": 0, "disagree": 2, "too_close_to_tell": 1}}, "HSE06-D3(BJ) against r²SCAN+rVV10": {"on_each_member's_sign": {"agree": 3, "disagree": 0}, "on_each_pair's_order": {"agree": 1, "disagree": 1, "too_close_to_tell": 1}, "mean_difference": 0.09, "mean_absolute_difference_as_percent_of_the_mean_size": 10.9, "mean_absolute_difference_in_changes_between_members_as_percent_of_their_mean_size": 141.7}, "rev-vdW-DF2 against r²SCAN+rVV10": {"on_each_member's_sign": {"agree": 3, "disagree": 0}, "on_each_pair's_order": {"agree": 2, "disagree": 0, "too_close_to_tell": 1}, "mean_difference": 0.0967, "mean_absolute_difference_as_percent_of_the_mean_size": 11.7, "mean_absolute_difference_in_changes_between_members_as_percent_of_their_mean_size": 66.7}, "CCSD(T) on a cluster against r²SCAN+rVV10": {"on_each_member's_sign": {"agree": 3, "disagree": 0}, "on_each_pair's_order": {"agree": 0, "disagree": 1, "too_close_to_tell": 2}, "mean_difference": 0.127, "mean_absolute_difference_as_percent_of_the_mean_size": 15.3, "mean_absolute_difference_in_changes_between_members_as_percent_of_their_mean_size": 191.7}, "RPBE against r²SCAN+rVV10": {"on_each_member's_sign": {"agree": 3, "disagree": 0}, "on_each_pair's_order": {"agree": 0, "disagree": 2, "too_close_to_tell": 1}, "mean_difference": 0.52, "mean_absolute_difference_as_percent_of_the_mean_size": 62.9, "mean_absolute_difference_in_changes_between_members_as_percent_of_their_mean_size": 283.3}, "ωB97M-V on a cluster against r²SCAN+rVV10": {"on_each_member's_sign": {"agree": 3, "disagree": 0}, "on_each_pair's_order": {"agree": 0, "disagree": 0, "too_close_to_tell": 3}, "mean_difference": 0.0867, "mean_absolute_difference_as_percent_of_the_mean_size": 10.5, "mean_absolute_difference_in_changes_between_members_as_percent_of_their_mean_size": 116.7}}}, {"quantity": "the reaction energy, in eV", "methods_and_checks": ["Plane-wave PAW DFT on slabs in VASP 6.6.1, with no zero-point terms. A learned potential proposed the structures, r²SCAN+rVV10 converged them, and any other method is a single point on those. This sort of step missed our check against measurements. Against 4 measured apparent activation energies, of silanes with silica's OH and of water with Al–CH₃, with zero-point terms added, r²SCAN+rVV10 was off by 0.27 eV on average (31% of their mean size), and too low in 2. On the same structures the error was 0.26 eV (30%) in HSE06-D3(BJ), 0.28 eV (33%) in rev-vdW-DF2, 0.48 eV (56%) in RPBE. Of 5 differences over 0.3 eV between those cases, r²SCAN+rVV10 had the right sign in 3, and was off by 0.45 eV (55%) on average. One reference was measured in supercritical CO₂, and one is our slope through two measured rates. No barrier of a metal precursor, or on a nitride, was checked. As a rough test of energies, one molecule's ligand exchanges in r²SCAN+rVV10 released this share of a whole cycle's measured heat, which includes the film's condensation: 72% for Al₂O₃. These checks, and any counts of repeated searches, are from calculations in our DFT code, another code. On our DFT code's structures for 81 cases, VASP's barriers and energies differed from that code's by a mean 0.016 eV in r²SCAN+rVV10 (1.4% of their mean size), by 0.009 eV or less in HSE06-D3(BJ) and RPBE (under 1%), and by 0.031 eV in rev-vdW-DF2 (3%). In the 38 quickest of 64 cases that were repeated whole, r²SCAN+rVV10's values differed by a median 0.013 eV (1%). But three of those searches ended with another path or site, and had values up to fourfold, or 1.5 eV, apart. RPBE has no dispersion term, so can put a state that dispersion binds, as it does a large adsorbed molecule, far too high. The methods' agreement is therefore also counted without it. A value “on a cluster” is a hybrid's on the slab, corrected to the named method on a cluster that is cut from it, and so isn't independent of that hybrid's."], "members": [{"member": "Ge", "note": "Its own record lists a doubt.", "r²SCAN+rVV10": -0.03, "CCSD(T) on a cluster": -0.05, "HSE06-D3(BJ)": -0.07, "rev-vdW-DF2": -0.05, "RPBE": 0.15, "ωB97M-V on a cluster": -0.03}, {"member": "Si", "note": "Its own record lists a doubt.", "r²SCAN+rVV10": 0.07, "HSE06-D3(BJ)": 0.04, "rev-vdW-DF2": 0.05, "RPBE": 0.21}, {"member": "Ti", "r²SCAN+rVV10": 0.47, "CCSD(T) on a cluster": 0.41, "HSE06-D3(BJ)": 0.42, "rev-vdW-DF2": 0.44, "RPBE": 0.48, "ωB97M-V on a cluster": 0.45}], "agreement": {"margin": 0.03, "all methods but CCSD(T) on a cluster and RPBE and ωB97M-V on a cluster": {"on_each_member's_sign": {"agree": 2, "disagree": 0, "too_close_to_tell": 1}, "on_each_pair's_order": {"agree": 3, "disagree": 0}}, "all methods": {"on_each_member's_sign": {"agree": 2, "disagree": 1}, "on_each_pair's_order": {"agree": 3, "disagree": 0}}, "HSE06-D3(BJ) against r²SCAN+rVV10": {"on_each_member's_sign": {"agree": 2, "disagree": 0, "too_close_to_tell": 1}, "on_each_pair's_order": {"agree": 3, "disagree": 0}, "mean_difference": -0.04, "mean_absolute_difference_as_percent_of_the_mean_size": 21.1, "mean_absolute_difference_in_changes_between_members_as_percent_of_their_mean_size": 4.0}, "rev-vdW-DF2 against r²SCAN+rVV10": {"on_each_member's_sign": {"agree": 2, "disagree": 0, "too_close_to_tell": 1}, "on_each_pair's_order": {"agree": 3, "disagree": 0}, "mean_difference": -0.0233, "mean_absolute_difference_as_percent_of_the_mean_size": 12.3, "mean_absolute_difference_in_changes_between_members_as_percent_of_their_mean_size": 2.0}, "RPBE against r²SCAN+rVV10": {"on_each_member's_sign": {"agree": 2, "disagree": 0, "too_close_to_tell": 1}, "on_each_pair's_order": {"agree": 3, "disagree": 0}, "mean_difference": 0.11, "mean_absolute_difference_as_percent_of_the_mean_size": 57.9, "mean_absolute_difference_in_changes_between_members_as_percent_of_their_mean_size": 34.0}, "CCSD(T) on a cluster against r²SCAN+rVV10": {"on_each_member's_sign": {"agree": 1, "disagree": 0, "too_close_to_tell": 1}, "on_each_pair's_order": {"agree": 1, "disagree": 0}, "mean_difference": -0.04, "mean_absolute_difference_as_percent_of_the_mean_size": 16.0, "mean_absolute_difference_in_changes_between_members_as_percent_of_their_mean_size": 8.0}, "ωB97M-V on a cluster against r²SCAN+rVV10": {"on_each_member's_sign": {"agree": 1, "disagree": 0, "too_close_to_tell": 1}, "on_each_pair's_order": {"agree": 1, "disagree": 0}, "mean_difference": -0.01, "mean_absolute_difference_as_percent_of_the_mean_size": 4.0, "mean_absolute_difference_in_changes_between_members_as_percent_of_their_mean_size": 4.0}}}]}